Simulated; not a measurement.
{"formula": "Mn3Nb6O11", "space_group": "P-3m1", "property": "relaxed structure and formation energy", "method": {"name": "r²SCAN+U (U = 1.7 eV on Mn)", "program": "dft", "known_error": "On oxides and halides with a U in our tests, it missed measured formation enthalpies by 0.03 eV per atom and volumes by 1% on average. Its competing phases and elements may have used any of our builds. Put on one zero, their energies agreed within 0.13 meV per atom in nine of ten, but about one magnetic run in fifty ended in another state."}, "notes": ["A learned potential took the relaxation's first steps, and DFT finished it. No distortion of lower symmetry was looked for, except any that an order of spins or orbitals brings, so the crystal may be unstable against one.", "The hull is built from a list of measured and predicted phases of these elements, in the same method. Most of those were relaxed by a learned potential and then loosely by DFT, which in a few left the potential's cell as it was.", "The energies of the metals with a U, and of O₂, F₂ and Cl₂, each have a shift that is fitted to measured formation enthalpies.", "A label such as Mn1 counts that element's sites, in the structure's order.", "The formation energy is relative to Mn's fitted energy, bcc Nb and O₂'s fitted energy.", "Our list of phases has no other structure of this formula, so none was compared.", "Its gap is called direct or indirect in the zone of the magnetic cell, which is twice as large as the crystal's primitive cell and folds its bands.", "In our tests on oxides of divalent Mn or Ni, the gap in r²SCAN with a U was mostly too narrow, by up to 1.8 eV.", "r²SCAN+U can choose the wrong magnetic order, or give one to a crystal that really has none."], "caution": "Some of these results are doubtful; see the notes after them.", "structure": {"cell": {"a": 6.086, "c": 7.646}, "sites": [["Mn", "1a", 0, 0, 0], ["Mn", "2d", "1/3", "2/3", 0.0697], ["Nb", "6i", 0.1543, 0.8457, 0.6486], ["O", "2d", "1/3", "2/3", 0.8029], ["O", "3f", 0.5, 0, 0.5], ["O", "6i", 0.1566, 0.8434, 0.1841]], "relaxed_in": "r²SCAN+U (U = 1.7 eV on Mn)", "before_relaxation": {"source": "a calculated one from the Materials Project", "space_group": "P-3m1", "cell": {"a": 6.121, "c": 7.658}, "sites": [["Mn", "1a", 0, 0, 0], ["Mn", "2d", "1/3", "2/3", 0.0679], ["Nb", "6i", 0.1542, 0.8458, 0.6496], ["O", "2d", "1/3", "2/3", 0.8053], ["O", "3f", 0.5, 0, 0.5], ["O", "6i", 0.1574, 0.8426, 0.1815]]}}, "values": {"formation_energy_eV_per_atom": -2.458, "energy_above_hull_meV_per_atom": 0, "band_gap_eV": 0.59, "gap_is_direct": false, "least_direct_gap_eV": 0.98, "density_g_per_cm3": 6.08, "volume_Å3_per_atom": 12.26, "magnetic_order": "antiferromagnetic", "kind_of_order_is_decided_in_this_method": false, "net_moment_μB_per_formula_unit": 0.0, "dimensions_of_bonding": 3, "is_polar": false, "nearest_neighbours_Å": {"Mn–O": 2.04, "Nb–O": 2.08}, "neighbours": {"Mn1": "6 O at 2.17 Å [MnO₆ octahedron, angles 82 to 98°]", "Mn2": "4 O (1 at 2.04 and 3 at 2.06 Å) [MnO₄ tetrahedron, angles 103 to 115°]", "Nb": "5 O (2 at 2.08, 2 at 2.15 and 1 at 2.23 Å) and 4 Nb (2 at 2.79 and 2 at 2.82 Å) [NbO₅ square pyramid]", "O1": "1 Mn at 2.04 Å and 3 Nb at 2.23 Å", "O2": "4 Nb at 2.15 Å", "O3": "2 Mn at 2.06 and 2.17 Å and 2 Nb at 2.08 Å"}, "shortest_distances_of_other_pairs_Å": {"Mn–Nb": 3.14, "Mn–Mn": 3.55}, "lowest_mixture_of_other_formulas": [{"formula": "Nb2O3", "space_group": "R-3", "share_of_atoms": 0.583, "formation_energy_eV_per_atom": -2.675, "structure_is_by_analogy": true}, {"formula": "MnNb2O6", "space_group": "Pbcn", "share_of_atoms": 0.3, "formation_energy_eV_per_atom": -2.861, "structure_is_from": "the Materials Project"}, {"formula": "Mn", "share_of_atoms": 0.117}], "energy_above_that_mixture_meV_per_atom": -39}, "notes_on_the_results": {"notes": ["Through its 6 O, Mn1 shares edges with 6 Nb, and corners with 6 Mn (Mn–O–Mn 114°). Through its 4 O, Mn2 shares corners with 3 Mn (Mn–O–Mn 114°) and 9 Nb. Through its 5 O, Nb shares edges with 1 Mn and 2 Nb, and corners with 3 Mn and 6 Nb (Nb–O–Nb 81 to 180°).", "The relaxed crystal is itself among the listed phases, one from the Materials Project, and the Materials Project or the COD lists a sample in its space group.", "The lowest calculated mixture of competing phases rests on the fitted energy of Mn, with which that metal's compounds are usually off by 0.1 eV for each of its atoms, and seldom by over 0.3. Alloys and other metal-rich compounds of Mn are left out in r²SCAN+U, and one of them might lower the mixture.", "The magnetic order is undecided, since the lowest states are too close to rank with confidence.", "The gap depends on the order: in r²SCAN+U and on the same k-points, another state, with a net moment of 5.0 μB per formula unit, has a gap that is 0.11 eV narrower.", "Occupations of the d shells' natural orbitals, out of 1 for each spin, with U = 1.7 eV on Mn: Mn1, majority 1.00 × 2, 0.99 × 3 and minority 0.10 × 2, 0.04, 0.03 × 2; Mn2, majority 1.00 × 2, 0.99, 0.98 × 2 and minority 0.07 × 3, 0.03 × 2."]}, "run_times": {"relaxation_and_ground_state": ["r²SCAN+U single point, 4 runs (20 atoms, spin-polarised): from 11 s (36 k-points) to 26 s (100 k-points, light settings) on 4 vCPUs (AMD EPYC), summing to 67 s.", "r²SCAN+U single point, 11 runs (spin-polarised): from 7 s (20 atoms, 144 k-points, light settings) to 24 s (40 atoms, 72 k-points, light settings) on 16 vCPUs (AMD EPYC), summing to 2.6 min.", "r²SCAN+U relaxation, 3 runs (spin-polarised, 6 steps): from 15 s (20 atoms, 100 k-points) to 27 s (40 atoms, 50 k-points) on 16 vCPUs (AMD EPYC), summing to 57 s.", "r²SCAN+U single point with band energies, 3 runs (40 atoms, 72 k-points, spin-polarised): from 20 s (bands at 11 k-points) to 45 s (bands at 51 k-points) on 16 vCPUs (AMD EPYC), summing to 99 s.", "Together these used 88 vCPU-minutes."]}}